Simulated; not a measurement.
{"formula": "NaSrIrH6", "space_group": "F-43m", "property": "electric field gradients and quadrupole couplings", "method": {"name": "r²SCAN", "program": "dft", "known_error": "In our tests on 74 crystals, 83 quadrupole couplings of various elements lay typically 10% from the measured ones, and within 25% four times in five, though small ones can be far off."}, "notes": ["The gradients are for atoms at rest. Vzz is the tensor's principal value of largest size. A coupling is the size of eQVzz/h, for the isotope's tabulated quadrupole moment Q (Stone, IAEA, INDC(NDS)-0833, 2021).", "Spin–orbit coupling is left out, which can move the gradients at and beside Ir. In our tests it moved some heavy elements' by next to nothing, and Bi's in Bi₂Se₃ by over half.", "Our tests had no ²H.", "The remaining notes are on the crystal's structure and ground state.", "The gap in r²SCAN is typically 20 to 30% too narrow, by our tests.", "With spin–orbit coupling a gap in r²SCAN is usually too narrow, so it needn't be nearer the real one than the gap without."], "values": {"sites": {"Na": {"Vzz_1e21_V_per_m2": 0.0}, "Sr": {"Vzz_1e21_V_per_m2": 0.0}, "Ir": {"Vzz_1e21_V_per_m2": 0.0}, "H": {"Vzz_1e21_V_per_m2": 1.17, "asymmetry": 0.17, "Vzz_axis": "along ⟨100⟩ (towards a neighbouring Ir)", "isotope": "2H", "quadrupole_coupling_size_MHz": 0.081, "highest_NQR_line_MHz": 0.064}}}, "structure": {"cell": {"a": 7.451}, "sites": [["Na", "4a", 0, 0, 0], ["Sr", "4b", 0.5, 0.5, 0.5], ["Ir", "4c", 0.25, 0.25, 0.25], ["H", "24g", 0.0258, 0.25, 0.25]], "relaxed_in": "r²SCAN", "starting_structure": "a calculated one, made by putting other elements into a structure from the Materials Project or the Crystallography Open Database and relaxing it with the learned potential PET-OMat"}, "ground_state": {"method": "r²SCAN", "program": "dft", "energy_above_hull_meV_per_atom": 0, "magnetic_order": "none"}, "run_times": {"this_property": ["r²SCAN single point with electric field gradients (9 atoms, 7×7×7 k-mesh): 8 s on 4 vCPUs (Intel Xeon)."]}}